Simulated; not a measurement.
{"step": "cyclo[CCH(O)CHCCHCH]* → CHCCHCHCCHO*", "face": "W(110)", "about": "Part of a network of reactions for the thermal atomic layer deposition of W on itself. The slab was cut from the crystal at rev-vdW-DF2's lattice (a = 3.172 Å), and is 6.7 Å thick, with its lowest 50% of atoms held. In rev-vdW-DF2's tests of this slab with Cl, CO and an adatom, a finer k-mesh than the energies' moved an energy of adsorption by up to 0.04 eV (2.1%), a wider cell (where the site was the same) by 0.010 eV (0.5%), and more held layers by 0.02 eV (0.8%), where the percentages are of those energies' mean size.", "method": "Plane-wave PAW DFT in our DFT code. rev-vdW-DF2 made the structures and vibrations, from starts that learned potentials proposed, and r²SCAN+rVV10, optB88-vdW and RPBE are single points on those structures. optB88-vdW is close kin to rev-vdW-DF2, so their agreement shows little, and RPBE has no dispersion, so it binds large fragments too weakly. A star marks what is adsorbed. Each fragment is alone in its cell on a clean face, where a film that grows is crowded and rough. Energies are electronic, with no zero-point energy unless they say so. The slab is W64, with its lowest 32 atoms held, in a cell of 1.14 nm² by 22.5 Å, with a dipole correction. Its k-mesh is 3×3 for structures and 3×3 for energies, which are extrapolated from a Gaussian smearing of 0.2 eV. Each energy had a search for lower electronic states. rev-vdW-DF2's also tested for a magnet, and the other methods have spin only where it found one. Wavenumbers are with the slab held still, so by the reduced mass the stretch of a bond to one of its atoms is too low, by up to about half where that atom is much the lighter. Reactants and products are each at their lowest found, and apart, from runs that aren't among those timed here. Atoms count as bonded within 1.22 times the sum of their covalent radii plus 0.1 Å, and hollows of different stacking aren't told apart.", "search": "The learned potential PET-MAD began 18 scans and 40 guesses with the bonds half made, and refined the lowest, which it also tried at 24 other places. Another learned potential climbed from 32 copies of the lowest tops. DFT tried 2 of the lowest paths, and a lower one may exist. Moves between sites and conformers are taken to be faster than the step. One calculator jumped between all these structures, which is the likely cause of any warning on its trajectory's energy.", "known_errors": ["Against 15 barriers of small molecules on Ru, Rh, Ir and NiAl, derived from measurements (three are those of functionals that match molecular beams, one of them RPBE), the mean absolute error was 0.41 eV (46% of the mean size) in rev-vdW-DF2, 0.50 (55%) in r²SCAN+rVV10, 0.35 (39%) in optB88-vdW and 0.16 (18%) in RPBE. On average rev-vdW-DF2 put the 7 from the gas 0.56 eV (77%) too low, the 5 splittings on the surface 0.29 eV (31%) too low and the 3 recombinations 0.28 eV (22%) too high. In rev-vdW-DF2, 29 differences between them of over 0.2 eV (0.87 on average) were 58% off, and 86% had the right sign. So rev-vdW-DF2 missed our pass mark (0.2 eV and 25%, with differences under 50% off and 85% right in sign). RPBE met it. Trends between faces are barely tested. No measured case had a halogen, a precursor or a large ligand, or was on Mo or a silicide.", "A random 162 steps were searched again on PET-MAD alone, about three times as hard and from another seed. In rev-vdW-DF2 its top was over 0.1 eV lower (about 14% of a typical barrier) in 24, and that much higher in 11. Only 10 of the lower ones were converged saddles that lead to the products, and those were at most 0.5 eV lower.", "As a test of the program alone, VASP made r²SCAN+rVV10 single points on the same structures for 1099 steps of smaller fragments without spin. Its barriers differed from our DFT code's by a mean 0.004 eV (0.6% of their mean size), and by at most 0.03."], "outcome": "The top is a saddle that was converged on DFT's forces, with a negative curvature along its mode. DFT relaxations from its two sides gave the structures before and after it. Those could stop at 0.05 eV/Å, so either may be a shelf and no true minimum.", "top_above_the_reactants_eV": {"rev-vdW-DF2": 0.29, "r²SCAN+rVV10": 0.24, "optB88-vdW": 0.29, "RPBE": 0.28, "range": "0.05 eV, 18% of their mean size (0.05 eV without RPBE)"}, "reaction_energy_eV": {"rev-vdW-DF2": -1.7, "r²SCAN+rVV10": -1.88, "optB88-vdW": -1.74, "RPBE": -1.79, "range": "0.18 eV, 10% of their mean size (0.18 eV without RPBE)", "signs": "agree"}, "rates": {"about": "By transition-state theory, at kT/h over the highest in free energy of the top and the two sides, with no tunnelling, diffusion or count of equivalent paths. Where two fragments meet, a constant is per site, and is to be multiplied by both coverages. The adsorbate's atoms vibrate harmonically on a rigid slab, with imaginary modes and those under 50 cm⁻¹ raised to that, which understates the entropy of what is loosely bound.", "°C": [200, 300, 400], "forward": {"rev-vdW-DF2_zero_point_change_to_the_top_eV": -0.05, "rev-vdW-DF2_prefactor_over_the_top_at_300_°C_per_s": "2.1e+13", "log10_rate_constant_per_s": {"rev-vdW-DF2": [10.7, 11.3, 11.6], "r²SCAN+rVV10": [11.2, 11.6, 11.9], "optB88-vdW": [10.7, 11.2, 11.6], "RPBE": [10.8, 11.3, 11.7], "range": [0.5, 0.4, 0.3], "range_without_RPBE": [0.5, 0.4, 0.3]}}, "backward": {"rev-vdW-DF2_zero_point_change_to_the_top_eV": -0.06, "rev-vdW-DF2_prefactor_over_the_top_at_300_°C_per_s": "6.0e+12", "log10_rate_constant_per_s": {"rev-vdW-DF2": [-7.9, -4.2, -1.7], "r²SCAN+rVV10": [-9.2, -5.4, -2.7], "optB88-vdW": [-8.3, -4.6, -2.0], "RPBE": [-8.7, -4.9, -2.2], "range": [1.3, 1.2, 1.0], "range_without_RPBE": [1.3, 1.2, 1.0]}}}, "in_rev-vdW-DF2": {"apart": {"cyclo[CCH(O)CHCCHCH]*": "O to 2 W; C to 2 W (×2); C to 1 W (×2); C to 3 W", "CHCCHCHCCHO*": "C to 3 W (×2); C to 1 W (×3); C to 2 W; O to 2 W"}, "along_the_path": {"before": {"eV_against_the_top_on_the_structures_mesh": -0.12, "parting_C2–C10_Å": 1.56, "bonded": "O to 3 W; C to 1 W (×3); C to 2 W (×2); C to 3 W"}, "top": {"eV_against_the_top_on_the_structures_mesh": 0.0, "parting_C2–C10_Å": 1.81, "bonded": "O to 3 W; C to 1 W (×3); C to 2 W (×2); C to 3 W"}, "after": {"eV_against_the_top_on_the_structures_mesh": -1.51, "parting_C2–C10_Å": 2.95, "bonded": "O to 2 W; C to 1 W (×2); C to 2 W; C to 3 W (×2)"}}, "at_the_top": {"bonds_to_the_slab_Å": {"O1–W(s)": [2.16, 2.24, 2.5], "C2–W(s)": [2.3], "C4–W(s)": [2.1, 2.34], "C5–W(s)": [2.42], "C7–W(s)": [2.27], "C9–W(s)": [2.12, 2.35, 2.67], "C10–W(s)": [2.16, 2.39]}, "own_bonds_Å": {"O1–C2": 1.46, "C2–C4": 1.5, "C4–C5": 1.48, "C5–C7": 1.42, "C7–C9": 1.46, "C2–C10": 1.81, "C9–C10": 1.5}, "bader_charge_e": -2.34, "bader_charges_e": {"O1": -1.08, "C2": 0.31, "C4": -0.52, "C5": -0.17, "C7": -0.17, "C9": -0.52, "C10": -0.48}, "work_function_eV": {"clean": 5.02, "with_it": 4.39}, "d_band_centre_of_the_bonded_atoms_when_clean_eV": 0.0, "largest_move_of_a_slab_atom_Å": 0.13, "wavenumbers_cm-1": "404i 109 211 230 294 333 389 417 425 470 510 527 559 604 727 749 788 822 862 874 961 1002 1026 1051 1109 1169 1188 1294 1309 2946 2966 3021 3073", "structure_Å": "O1 0.00 0.00 1.57; C2 0.01 -1.34 2.15; H3 -0.12 -1.26 3.24; C4 1.18 -2.14 1.68; C5 1.31 -3.50 2.25; H6 2.23 -3.81 2.75; C7 0.12 -4.28 2.35; H8 0.11 -5.26 2.84; C9 -1.06 -3.76 1.68; C10 -1.47 -2.31 1.74; H11 -2.22 -2.02 2.49; W(s) -0.36 -1.86 -0.06; W(s) -1.30 0.78 0.03; W(s) 1.48 0.74 0.07; W(s) 2.46 -1.83 0.05; W(s) 0.57 -4.43 0.13; W(s) -2.24 -4.48 0.07; W(s) -3.09 -1.81 0.05"}}, "run_times": ["a search for a fragment's poses with the learned potential PET-MAD (75 atoms): 413 s on 16 vCPUs (AMD EPYC).", "a search for a step's saddles with the learned potential PET-MAD (75 atoms): 976 s on 16 vCPUs (AMD EPYC).", "rev-vdW-DF2 search for a saddle and its ends in our DFT code, with the learned potential PET-MAD choosing the steps (75 atoms): 1,021 s on 16 vCPUs (AMD EPYC).", "rev-vdW-DF2 relaxation of a slab in our DFT code (64 atoms): 78 s on 16 vCPUs (Intel Xeon).", "rev-vdW-DF2 single point on a slab in our DFT code, with a search for lower electronic states, 3 runs (64 to 75 atoms): 35 to 451 s each on 16 vCPUs (AMD EPYC).", "r²SCAN+rVV10 single point on a slab in our DFT code, with a search for lower electronic states, 2 runs (64 to 75 atoms): 109 to 196 s each on 16 vCPUs (AMD EPYC, Intel Xeon).", "optB88-vdW single point on a slab in our DFT code, with a search for lower electronic states, 2 runs (64 to 75 atoms): 55 to 75 s each on 16 vCPUs (AMD EPYC).", "RPBE single point on a slab in our DFT code, with a search for lower electronic states, 2 runs (64 to 75 atoms): 36 to 68 s each on 16 vCPUs (AMD EPYC, Intel Xeon).", "searches for saddles and their ends with a learned potential, and not DFT (75 atoms): 20 s on one shared H100.", "rev-vdW-DF2 force constants of an adsorbate by finite differences in our DFT code, 2 runs (75 atoms): 1,478 to 1,640 s each on 16 vCPUs (Intel Xeon)."]}